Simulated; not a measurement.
{"series": "Al(CH3)Cl2* → AlCl2* + CH3*, on the clean faces of conductors", "what_changes": "the face", "about": "These values are gathered from the members' own records, and the series may have further members that aren't given here. A pair of members is compared in the methods that have both. The methods disagree on it if two put it in opposite orders, each by more than any stated margin, and it's otherwise too close to tell if one is within that margin. Signs are counted likewise. A percentage is null where the mean size is within the margin. Agreement between methods doesn't show that they're right.", "quantities": [{"quantity": "the reaction's energy, in eV", "methods_and_checks": ["Plane-wave PAW DFT. rev-vdW-DF2 made the structures and vibrations, from starts that learned potentials proposed, and r²SCAN+rVV10, optB88-vdW and RPBE are single points on those structures. optB88-vdW is close kin to rev-vdW-DF2, so their agreement shows little, and RPBE has no dispersion, so it binds large fragments too weakly. A star marks what is adsorbed. Each fragment is alone in its cell on a clean face, where a film that grows is crowded and rough. Energies are electronic, with no zero-point energy unless they say so. Against 9 binding energies of H, O and small molecules on Ru, Rh and Ir, derived from measurements, the mean absolute error was 0.33 eV (29% of the mean size) in rev-vdW-DF2, 0.49 (43%) in r²SCAN+rVV10, 0.33 (29%) in optB88-vdW and 0.29 (25%) in RPBE. In rev-vdW-DF2, all of them were too strong. RPBE's error is mostly that of NH₃ and two alkanes, which it binds too weakly or not at all. In rev-vdW-DF2, 7 differences between them of over 0.2 eV (0.61 on average) were 25% off, and 100% had the right sign. So rev-vdW-DF2 missed our pass mark (0.2 eV and 25%, with differences under 50% off and 85% right in sign). Trends between faces are barely tested. No measured case had a halogen, a precursor or a large ligand, or was on Mo or a compound. In all 26 whole reactions that were checked against tabulated enthalpies (of metal halides, carbonyls and RuO₄), all four methods put the way from the gaseous precursor to the film too far uphill, by a mean 1.6 to 1.9 eV a molecule (47% to 57% of the mean size). Their spread doesn't show this error, and how it's shared among the steps is unknown."], "members": [{"member": "Al₃Sc(111)", "rev-vdW-DF2": 0.22, "r²SCAN+rVV10": 0.16, "optB88-vdW": 0.25, "RPBE": 0.21}, {"member": "Al₃Ta(110)", "rev-vdW-DF2": 0.65, "r²SCAN+rVV10": 0.75, "optB88-vdW": 0.65, "RPBE": 0.54}, {"member": "Al₃Ti(110)", "rev-vdW-DF2": 0.38, "r²SCAN+rVV10": 0.44, "optB88-vdW": 0.38, "RPBE": 0.28}, {"member": "Co(0001)", "rev-vdW-DF2": 0.09, "r²SCAN+rVV10": 0.07, "optB88-vdW": 0.14, "RPBE": 0.04}, {"member": "CoAl(110)", "rev-vdW-DF2": -0.36, "r²SCAN+rVV10": -0.64, "optB88-vdW": -0.21, "RPBE": -0.24}, {"member": "Cu(111)", "rev-vdW-DF2": 0.52, "r²SCAN+rVV10": 0.46, "optB88-vdW": 0.6, "RPBE": 0.53}, {"member": "D0₂₃-ZrAl₃(110)", "rev-vdW-DF2": 0.34, "r²SCAN+rVV10": 0.4, "optB88-vdW": 0.34}, {"member": "IrAl(110)", "rev-vdW-DF2": -0.18, "r²SCAN+rVV10": -0.2, "optB88-vdW": -0.14, "RPBE": -0.25}, {"member": "Mo(111)", "r²SCAN+rVV10": 0.12, "optB88-vdW": 0.12, "RPBE": 0.14}, {"member": "Mo(321)", "rev-vdW-DF2": -0.53, "r²SCAN+rVV10": -0.59, "optB88-vdW": -0.48, "RPBE": -0.59}, {"member": "Ni(111)", "rev-vdW-DF2": -0.08, "r²SCAN+rVV10": 0.01, "optB88-vdW": -0.03, "RPBE": -0.07}, {"member": "NiAl(100)", "rev-vdW-DF2": 0.14, "r²SCAN+rVV10": 0.19, "optB88-vdW": 0.15, "RPBE": 0.04}, {"member": "NiAl(110)", "rev-vdW-DF2": 0.45, "r²SCAN+rVV10": 0.27, "optB88-vdW": 0.58, "RPBE": 0.55}, {"member": "Ni₂Al₃(10-11)", "rev-vdW-DF2": 0.33, "r²SCAN+rVV10": 0.42, "optB88-vdW": 0.32, "RPBE": 0.21}, {"member": "Rh(100)", "rev-vdW-DF2": -0.18, "RPBE": -0.19}, {"member": "Rh(111)", "rev-vdW-DF2": -0.13, "r²SCAN+rVV10": -0.17, "optB88-vdW": -0.01, "RPBE": 0.01}, {"member": "Rh(211)", "rev-vdW-DF2": -0.52, "r²SCAN+rVV10": -0.57, "optB88-vdW": -0.46, "RPBE": -0.51}, {"member": "RhAl(110)", "rev-vdW-DF2": 0.06, "r²SCAN+rVV10": 0.04, "optB88-vdW": 0.12, "RPBE": 0.04}, {"member": "Ru(0001)", "note": "Al(CH3)Cl2* is 0.22 eV higher in rev-vdW-DF2 in the lowest pose found with no bond past the usual limit.", "rev-vdW-DF2": 0.03, "r²SCAN+rVV10": 0.0, "optB88-vdW": 0.02, "RPBE": -0.13}, {"member": "RuAl(100)", "rev-vdW-DF2": 0.73, "r²SCAN+rVV10": 0.89, "optB88-vdW": 0.71, "RPBE": 0.6}, {"member": "RuAl(110)", "rev-vdW-DF2": 0.05, "r²SCAN+rVV10": 0.01, "optB88-vdW": 0.17, "RPBE": 0.12}, {"member": "W(110)", "note": "AlCl2* has a pose 0.23 eV lower in rev-vdW-DF2 that counts as broken, though its Al–Cl distance is only 3.06 Å, so its energy depends on where a bond is taken to end.", "rev-vdW-DF2": -0.13, "r²SCAN+rVV10": -0.25, "optB88-vdW": 0.03, "RPBE": 0.19}, {"member": "γ-TiAl(110)", "rev-vdW-DF2": 0.34, "r²SCAN+rVV10": 0.39, "optB88-vdW": 0.34, "RPBE": 0.24}, {"member": "η₂-CuAl(001)", "rev-vdW-DF2": 0.29, "r²SCAN+rVV10": 0.41, "optB88-vdW": 0.28, "RPBE": 0.43}, {"member": "θ-CuAl₂(001)", "rev-vdW-DF2": 0.22, "r²SCAN+rVV10": 0.2, "optB88-vdW": 0.17, "RPBE": 0.14}, {"member": "θ-CuAl₂(101)", "rev-vdW-DF2": 0.22, "r²SCAN+rVV10": 0.18, "RPBE": 0.14}]}, {"quantity": "the barrier, as the rise from the reactants to the highest of them, the top and the products, in eV", "methods_and_checks": ["Plane-wave PAW DFT. rev-vdW-DF2 made the structures and vibrations, from starts that learned potentials proposed, and r²SCAN+rVV10, optB88-vdW and RPBE are single points on those structures. optB88-vdW is close kin to rev-vdW-DF2, so their agreement shows little, and RPBE has no dispersion, so it binds large fragments too weakly. A star marks what is adsorbed. Each fragment is alone in its cell on a clean face, where a film that grows is crowded and rough. Energies are electronic, with no zero-point energy unless they say so. Against 15 barriers of small molecules on Ru, Rh, Ir and NiAl, derived from measurements (three are those of functionals that match molecular beams, one of them RPBE), the mean absolute error was 0.41 eV (46% of the mean size) in rev-vdW-DF2, 0.50 (55%) in r²SCAN+rVV10, 0.35 (39%) in optB88-vdW and 0.16 (18%) in RPBE. On average rev-vdW-DF2 put the 7 from the gas 0.56 eV (77%) too low, the 5 splittings on the surface 0.29 eV (31%) too low and the 3 recombinations 0.28 eV (22%) too high. In rev-vdW-DF2, 29 differences between them of over 0.2 eV (0.87 on average) were 58% off, and 86% had the right sign. So rev-vdW-DF2 missed our pass mark (0.2 eV and 25%, with differences under 50% off and 85% right in sign). RPBE met it. Trends between faces are barely tested. No measured case had a halogen, a precursor or a large ligand, or was on Mo or a silicide. In all 26 whole reactions that were checked against tabulated enthalpies (of metal halides, carbonyls and RuO₄), all four methods put the way from the gaseous precursor to the film too far uphill, by a mean 1.6 to 1.9 eV a molecule (47% to 57% of the mean size). Their spread doesn't show this error, and how it's shared among the steps is unknown."], "members": [{"member": "Al₃Sc(111)", "rev-vdW-DF2": 0.79, "r²SCAN+rVV10": 0.73, "optB88-vdW": 0.82, "RPBE": 0.82}, {"member": "Al₃Ta(110)", "note": "On a rigid slab the saddle has no imaginary mode, so its lowest one is left out of the rates.", "r²SCAN+rVV10": 0.85, "optB88-vdW": 0.89, "RPBE": 0.85}, {"member": "Al₃Ti(110)", "rev-vdW-DF2": 0.38, "r²SCAN+rVV10": 0.44, "optB88-vdW": 0.38, "RPBE": 0.37}, {"member": "Co(0001)", "note": "On the lowest proposed path DFT found no saddle, and its start relaxed straight to the products. ", "rev-vdW-DF2": 0.34, "r²SCAN+rVV10": 0.37, "optB88-vdW": 0.38, "RPBE": 0.36}, {"member": "CoAl(110)", "rev-vdW-DF2": 0.48, "r²SCAN+rVV10": 0.3, "optB88-vdW": 0.6, "RPBE": 0.63}, {"member": "Cu(111)", "rev-vdW-DF2": 0.72, "r²SCAN+rVV10": 0.7, "optB88-vdW": 0.78, "RPBE": 0.76}, {"member": "D0₂₃-ZrAl₃(110)", "rev-vdW-DF2": 0.34, "r²SCAN+rVV10": 0.4, "optB88-vdW": 0.34, "RPBE": 0.34}, {"member": "IrAl(110)", "note": "On the lowest proposed path DFT couldn't converge this step's saddle, so the barrier is only an estimate, which may be too high or too low. ", "r²SCAN+rVV10": 0.03, "optB88-vdW": 0.2, "RPBE": 0.16}, {"member": "Mo(111)", "rev-vdW-DF2": 0.55, "r²SCAN+rVV10": 0.58, "optB88-vdW": 0.59, "RPBE": 0.65}, {"member": "Mo(321)", "rev-vdW-DF2": 0.36, "r²SCAN+rVV10": 0.4, "optB88-vdW": 0.4, "RPBE": 0.37}, {"member": "Ni(111)", "note": "On the lowest proposed path DFT found no saddle, and its start relaxed straight to the products. ", "optB88-vdW": 0.27, "RPBE": 0.27}, {"member": "NiAl(100)", "rev-vdW-DF2": 0.62, "r²SCAN+rVV10": 0.64, "optB88-vdW": 0.63, "RPBE": 0.64}, {"member": "NiAl(110)", "rev-vdW-DF2": 0.72, "r²SCAN+rVV10": 0.73, "optB88-vdW": 0.73, "RPBE": 0.75}, {"member": "Ni₂Al₃(10-11)", "rev-vdW-DF2": 0.65, "r²SCAN+rVV10": 0.68, "optB88-vdW": 0.66, "RPBE": 0.66}, {"member": "Rh(100)", "note": "The saddle's mode hardly changes the reacting Al–C distance, so it's mainly another motion, such as a turn, a slide or an approach to the slab.", "rev-vdW-DF2": 0.06, "r²SCAN+rVV10": 0.01, "optB88-vdW": 0.1, "RPBE": 0.12}, {"member": "Rh(111)", "rev-vdW-DF2": 0.07, "r²SCAN+rVV10": 0.02, "RPBE": 0.13}, {"member": "Rh(211)", "rev-vdW-DF2": 0.05, "r²SCAN+rVV10": 0.07, "optB88-vdW": 0.05, "RPBE": 0.06}, {"member": "RhAl(110)", "rev-vdW-DF2": 0.26, "r²SCAN+rVV10": 0.29, "optB88-vdW": 0.3, "RPBE": 0.26}, {"member": "Ru(0001)", "note": "On the lowest proposed path DFT found no saddle, and its start relaxed straight to the products. Al(CH3)Cl2* is 0.22 eV higher in rev-vdW-DF2 in the lowest pose found with no bond past the usual limit.", "r²SCAN+rVV10": 0.17, "RPBE": 0.12}, {"member": "RuAl(100)", "rev-vdW-DF2": 1.03, "r²SCAN+rVV10": 1.33, "optB88-vdW": 0.99, "RPBE": 0.88}, {"member": "RuAl(110)", "r²SCAN+rVV10": 0.3, "optB88-vdW": 0.36, "RPBE": 0.36}, {"member": "W(110)", "note": "On the lowest proposed path DFT found no saddle, and its start relaxed straight to the products. AlCl2* has a pose 0.23 eV lower in rev-vdW-DF2 that counts as broken, though its Al–Cl distance is only 3.06 Å, so its energy depends on where a bond is taken to end. ", "r²SCAN+rVV10": 0.26, "optB88-vdW": 0.41, "RPBE": 0.43}, {"member": "γ-TiAl(110)", "rev-vdW-DF2": 0.37, "r²SCAN+rVV10": 0.39, "optB88-vdW": 0.39, "RPBE": 0.41}, {"member": "η₂-CuAl(001)", "rev-vdW-DF2": 0.66, "r²SCAN+rVV10": 0.74, "optB88-vdW": 0.65, "RPBE": 0.69}, {"member": "θ-CuAl₂(001)", "rev-vdW-DF2": 0.7, "r²SCAN+rVV10": 0.57, "optB88-vdW": 0.79, "RPBE": 0.85}, {"member": "θ-CuAl₂(101)", "rev-vdW-DF2": 0.55, "r²SCAN+rVV10": 0.59, "optB88-vdW": 0.56, "RPBE": 0.55}]}]}